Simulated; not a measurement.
{"formula": "MgZnS2", "space_group": "P3m1", "property": "second-order optical susceptibility", "method": {"name": "r²SCAN perturbation theory to third order, for the electrons at low frequency with the ions held", "program": "The DFT code, with our own scripts for the figures over directions", "known_error": "In our tests on 17 crystals with gaps over 1.5 eV in r²SCAN, a main entry was typically 15% from the one measured with infrared light and at worst 3 times it, in NaNO₂, and small entries were far rougher."}, "notes": ["The response has local fields but no excitons, and keeps r²SCAN's own gap, which is about 3.0 eV on its k-mesh, though a mesh can miss the band edges.", "d is half of χ⁽²⁾, in Voigt's notation with x along a and z along c. Symmetry, and Kleinman's at low frequency, gives the entries that aren't listed, and all change sign in the inverted crystal.", "A powder's d is Kurtz and Perry's root mean square over orientations, which ignores phase matching. The largest d is a size, without its sign.", "Miller's ratio is the powder's d over the cube of the mean linear susceptibility.", "The remaining notes are on the crystal's structure and ground state.", "The gap in r²SCAN is typically 20 to 30% too narrow, by our tests."], "values": {"powder_d_pm_per_V": 3.72, "largest_d_with_pump_and_harmonic_polarised_alike_pm_per_V": 5.58, "light_polarised_for_that_d": "at θ = 74° from z and φ = 30° from x", "d_pm_per_V": {"d22": -4.69, "d33": -2.26, "d31": 1.91}, "refractive_indices_for_light_polarised": {"across c": 2.137, "along c": 2.121}, "miller_ratio_pm_per_V": 0.084}, "structure": {"cell": {"a": 3.91, "c": 6.384}, "sites": [["Mg", "1a", 0, 0, 0], ["Zn", "1b", "1/3", "2/3", 0.498], ["S", "1a", 0, 0, 0.6145], ["S", "1b", "1/3", "2/3", 0.132]], "relaxed_in": "r²SCAN", "starting_structure": "a calculated one from the Open Quantum Materials Database"}, "ground_state": {"method": "r²SCAN", "program": "dft", "energy_above_hull_meV_per_atom": 32, "magnetic_order": "none"}, "run_times": {"this_property": ["r²SCAN DFPT Raman tensors and χ⁽²⁾ with their ground state (4 atoms, 48 k-points, 486-point k-mesh for the density and further k-points of its own for the field's response): 33 s on 16 vCPUs (Intel Xeon)."]}}